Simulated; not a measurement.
{"material": "Cmcm Pd₃S(110) on Pm-3n Cr₃Si(110)", "family": "joints between two conductors", "design": {"substrate": "Cr3Si", "film": "Pd3S", "fit": 1}, "method": "One abrupt interface between two stoichiometric slabs in vacuum, at 0 K, with the film strained to the substrate. Indices are on the axes of each space group's standard setting. Each crystal was relaxed beforehand in r²SCAN+rVV10 in VASP. The learned potential PET-MAD ranked its faces and endings, and with D3 chose the arrangement, and but for magnetic metals and some other magnets set the film's thinning and inner displacements and each slab's far face, which DFT holds as they are. r²SCAN+rVV10 in our DFT code (PAW, 480 eV, dipole correction) relaxed up to 6 Å on each side of the interface, and the same atoms of each slab alone, for up to three pairs of endings. The values are those of the pair with the highest work of separation less the cost of its two cuts, which is the potential's less what the bare slabs gain in DFT.", "check_against_measurements": {"summary": "The works were compared with published values for 30 pairs. The 6 pairs of solid elements, whose values rest on estimated surface energies, were 0.27 J/m² off (root mean square), but the 24 of a metal on a carbide, nitride or boride, mostly measured as liquid drops and then raised by 28% (the median by which the solid metals' calculated surface energies exceed their liquids' measured surface tensions), were 1.3 J/m² too high on average, and their differences hardly beat predicting none (1.15 against 1.26 J/m²). The work functions of 41 faces, nearly all of elements, were 0.31 eV off, and 0.11 eV too low on average. Works between other compounds, and the distance, are unchecked. About a fifth of the library was added after this comparison: most of its magnets, ordered alloys and semimetals, every crystal of over 24 atoms, and those with Pr, Nd or a noble gas.", "properties": {"work of separation": {"bar": "missed, with an error in a change of 1.18 J/m², against a bar of 0.45 and 1.44 for predicting no change", "least_change_taken_as_resolved": "1.45 J/m²"}, "contact potential": {"bar": "missed, with an error in a change of 0.41 eV, against a bar of 0.30 and 0.82 for predicting no change", "least_change_taken_as_resolved": "0.45 eV"}}}, "warnings": ["Nothing tests how far the two crystals would react in time, or whether this interface could be grown. Other faces, endings or oxygen contents can give very different values."], "caution": "Some of these results are doubtful; see the notes after them.", "substrate": {"formula": "Cr3Si", "space_group": "Pm-3n", "lattice_lengths_A": [4.466, 4.466, 4.466], "face": "(110)", "cells_in_the_ending": 1, "outer_planes_before_relaxing": "Cr₂, Cr₂ at 0.8 Å, Cr₂ at 1.6 Å, Si₂ at 2.4 Å", "on_the_relaxed_bare_face": "each element's outermost atom lies at a depth of 0.0 Å for Cr and 2.3 Å for Si", "bare_work_function_eV": 4.24}, "film": {"formula": "Pd3S", "space_group": "Cmcm", "lattice_lengths_A": [7.367, 5.358, 6.299], "face": "(110)", "cells_in_the_ending": 1, "outer_planes_before_relaxing": "Pd, Pd at 0.3 Å, S at 1.0 Å, Pd at 1.7 Å", "on_the_relaxed_bare_face": "each element's outermost atom lies at a depth of 0.0 Å for Pd and 0.1 Å for S", "note": "The lattice lengths are the unstrained crystal's, and the bare levels the strained film's.", "bare_work_function_eV": 5.02}, "fit": "1 cell of Pd₃S(110) on 1 of Cr₃Si(110), with [1-10] along [001], in 28.2 Å² and 56 atoms; the film is strained by +0.3% and −1.9% in the plane and +1.0% along its normal", "values": {"work_of_separation_J_per_m2": 5.15, "shortest_distance_across_A": 2.27, "contact_potential_eV": 0.78}, "standard_errors": {}, "definitions": {"work_of_separation_J_per_m2": "The energy to part the interface into two relaxed slabs, with the film still strained.", "shortest_distance_across_A": "The shortest distance between an atom of the substrate and one of the film.", "contact_potential_eV": "The film's work function less the substrate's, on the bare faces that join."}, "search": ["the learned potential PET-MAD, with D3's dispersion, relaxed 72 placings of 9 pairs of endings, and has a work of separation of 5.17 J/m² for this one", "Cr₃Si ends, before relaxing and in one cell of its face, in Cr₂, Cr₂ at 0.8 Å, Cr₂ at 1.6 Å, Si₂ at 2.4 Å", "Pd₃S ends, before relaxing and in one cell of its face, in Pd, Pd at 0.3 Å, S at 1.0 Å, Pd at 1.7 Å"], "other_endings": ["in the same DFT with Pd₃S ending in S, Pd at 0.7 Å, Pd₂ at 1.3 Å, Pd at 2.0 Å, which ranks 0.45 J/m² behind: contact potential +1.26 eV and work of separation 4.74 J/m², with a bare work function of 5.50 eV for Pd₃S and S–Cr nearest across (its joined cell's furthest atom, of S, moved 0.54 Å)", "in the same DFT with Pd₃S ending in Pd, S at 0.6 Å, Pd at 1.3 Å, Pd₂ at 2.0 Å, which ranks 1.02 J/m² behind: contact potential +0.57 eV and work of separation 4.05 J/m², with a bare work function of 4.81 eV for Pd₃S and S–Cr nearest across (its joined cell's furthest atom, of S, moved 0.85 Å)"], "bonding": "shortest distance across 2.27 Å (S–Cr, the film's atom first); contacts within 1.17 times their covalent radii and 0.7 Å of both atoms' shortest: S–Cr 7.1 per nm² at 2.27–2.37 Å, Pd–Cr 42.5 per nm² at 2.48–2.96 Å", "structure": {"cell_A": [[4.466, 0.0, 0.0], [0.0, 6.316, 0.0], [0.0, 0.0, 38.4]], "symbols": "Si Si Cr Cr Cr Cr Cr Cr Si Si Cr Cr Cr Cr Cr Cr Si Si Cr Cr Cr Cr Cr Cr Si Si Cr Cr Cr Cr Cr Cr S Pd Pd Pd Pd S Pd Pd S Pd Pd Pd Pd S Pd Pd S Pd Pd Pd Pd S Pd Pd", "substrate_atoms": 32, "positions_from_the_learned_potential_A": [[0.0, 6.3, 6.72], [2.24, 3.18, 6.72], [2.24, 5.57, 7.41], [0.0, 3.9, 7.4], [1.12, 1.58, 8.24], [3.35, 1.58, 8.24], [2.23, 4.0, 8.99], [0.0, 5.47, 8.99], [0.0, 3.16, 9.79], [2.23, 6.31, 9.79], [2.23, 2.36, 10.57], [4.47, 0.8, 10.57], [1.11, 4.74, 11.37], [3.35, 4.74, 11.37], [2.23, 0.79, 12.15], [0.0, 2.37, 12.15], [0.0, 0.0, 12.93], [2.23, 3.16, 12.93], [2.23, 5.52, 13.73], [4.46, 3.96, 13.72], [1.12, 1.57, 14.52], [3.35, 1.58, 14.52], [2.23, 3.96, 15.28], [4.46, 5.52, 15.29], [0.01, 3.11, 16.06], [2.22, 0.05, 16.08], [2.24, 2.35, 17.02], [4.46, 0.82, 17.03], [1.13, 4.71, 17.52], [3.34, 4.73, 17.48], [2.13, 0.69, 18.49], [0.08, 2.52, 18.45], [1.66, 5.18, 31.68], [0.57, 2.01, 30.92], [2.77, 0.41, 30.37], [2.77, 3.62, 30.38], [0.46, 5.17, 29.75], [3.68, 2.02, 29.06], [1.41, 2.02, 28.32], [2.66, 5.17, 28.01], [0.39, 5.18, 27.37], [3.62, 2.02, 26.68], [1.35, 0.44, 26.0], [1.35, 3.6, 26.01], [3.55, 5.18, 25.35], [2.27, 2.02, 24.63], [4.45, 2.31, 24.03], [1.28, 4.98, 23.61], [3.48, 5.1, 22.98], [2.22, 2.29, 22.27], [4.39, 0.62, 21.98], [4.44, 3.73, 21.33], [2.15, 5.67, 21.02], [1.09, 1.7, 20.3], [2.37, 3.5, 19.5], [4.36, 5.89, 19.42]], "relaxed_positions_A": [[0.0, 6.3, 6.72], [2.24, 3.18, 6.72], [2.24, 5.57, 7.41], [0.0, 3.9, 7.4], [1.12, 1.58, 8.24], [3.35, 1.58, 8.24], [2.23, 4.0, 8.99], [0.0, 5.47, 8.99], [0.0, 3.16, 9.79], [2.23, 6.31, 9.79], [2.23, 2.36, 10.57], [4.47, 0.8, 10.57], [1.11, 4.74, 11.37], [3.35, 4.74, 11.37], [2.23, 0.79, 12.15], [0.0, 2.37, 12.15], [0.0, 0.0, 12.93], [2.23, 3.16, 12.93], [2.23, 5.51, 13.74], [4.47, 3.96, 13.74], [1.12, 1.58, 14.52], [3.35, 1.58, 14.52], [2.24, 3.93, 15.29], [4.46, 5.54, 15.3], [0.01, 3.12, 16.08], [2.22, 0.05, 16.1], [2.24, 2.35, 17.02], [4.46, 0.81, 17.02], [1.14, 4.72, 17.55], [3.33, 4.74, 17.51], [2.13, 0.7, 18.52], [0.08, 2.5, 18.46], [1.64, 5.21, 31.74], [0.55, 2.04, 30.98], [2.74, 0.45, 30.43], [2.74, 3.65, 30.44], [0.44, 5.2, 29.81], [3.66, 2.05, 29.11], [1.39, 2.06, 28.38], [2.63, 5.2, 28.06], [0.36, 5.21, 27.43], [3.59, 2.05, 26.74], [1.32, 0.47, 26.06], [1.32, 3.63, 26.07], [3.52, 5.21, 25.41], [2.29, 2.04, 24.71], [4.48, 2.26, 24.09], [1.25, 4.99, 23.65], [3.47, 5.11, 23.03], [2.22, 2.28, 22.32], [4.39, 0.61, 22.01], [4.42, 3.73, 21.39], [2.15, 5.65, 21.04], [1.05, 1.72, 20.36], [2.38, 3.48, 19.51], [4.36, 5.89, 19.45]], "largest_force_eV_per_A": 0.022}, "notes_on_the_results": {"warnings": ["The joined cell has rearranged, moving an atom of Pd in Pd₃S by 1.6 Å, and another search could end elsewhere.", "The crystals have begun to react or mix, and the values include that. These atoms have lost at least half of their shortest bonds to their own crystal, and are bonded to the other: 1 Pd of Pd₃S (from S to Cr)."]}, "run_times": ["structure search with the learned potential PET-MAD and D3 (56 atoms): 232 s on 16 vCPUs (AMD EPYC).", "r²SCAN+rVV10 relaxation of a slab in our DFT code, 7 runs (24 to 56 atoms): 47 to 351 s each on 16 vCPUs (Intel Xeon).", "r²SCAN+rVV10 single point of a slab in our DFT code, 7 runs (24 to 56 atoms): 27 to 232 s each on 16 vCPUs (Intel Xeon)."]}